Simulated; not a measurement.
{"formula": "ScSnNbO6", "space_group": "P4_2nm", "property": "infrared spectrum", "method": {"name": "r²SCAN, from the harmonic vibrations at Γ and the Born charges", "program": "dft", "known_error": "In our tests of r²SCAN on 200 measured infrared and Raman lines of 41 crystals, half of the frequencies were within 1.6% and nine in ten within 7%, soft ones worst, but no intensity was compared with a measurement."}, "notes": ["By symmetry, the optical modes are 3B1 + 9B2, seen in Raman spectra alone; 8A1 + 14E, seen in both Raman and infrared spectra; and 3A2, seen in neither.", "Only a few kinds of bond are examined in naming a mode's motion, so it may also stretch others.", "The lines are at their harmonic, transverse frequencies. Stability away from Γ wasn't calculated. Intensities are areas, averaged over directions and for a mole of the formula as it's written. A relative one has the largest as 100, and is null where symmetry forbids the line. Brackets give the direction of the field that is absorbed. Only the main shares of the kinetic energy are given.", "The values leave out spin–orbit coupling.", "The remaining notes are on the crystal's structure and ground state.", "The gap in r²SCAN is typically 20 to 30% too narrow, by our tests."], "structure": {"cell": {"a": 4.772, "c": 9.456}, "sites": [["Sc", "2a", 0, 0, 0], ["Sn", "2a", 0, 0, 0.3318], ["Nb", "2a", 0, 0, 0.668], ["O", "4c", 0.1896, 0.1896, 0.5033], ["O", "4c", 0.1944, 0.1944, 0.8227], ["O", "4c", 0.2032, 0.2032, 0.1692]], "relaxed_in": "r²SCAN", "starting_structure": "a calculated one from the Alexandria database"}, "values": {"infrared_active_lines": 22, "strongest_line_cm-1": 328, "its_intensity_km_per_mol": 3918, "total_intensity_km_per_mol": 12922, "highest_polar_longitudinal_frequency_cm-1": 785, "lines": [{"frequency_cm-1": 83, "symmetry": "E (⊥ c)", "relative_intensity": 0, "raman_active": true, "kinetic_energy": "Nb 53%, Sn 37%"}, {"frequency_cm-1": 128, "symmetry": "B1", "relative_intensity": null, "raman_active": true, "kinetic_energy": "O 100%"}, {"frequency_cm-1": 130, "symmetry": "E (⊥ c)", "relative_intensity": 0, "raman_active": true, "kinetic_energy": "Sc 50%, Sn 35%"}, {"frequency_cm-1": 151, "symmetry": "B2", "relative_intensity": null, "raman_active": true, "kinetic_energy": "Sn 48%, Nb 26%, Sc 18%"}, {"frequency_cm-1": 195, "symmetry": "A2", "relative_intensity": null, "raman_active": false, "kinetic_energy": "O 100%"}, {"frequency_cm-1": 219, "symmetry": "E (⊥ c)", "relative_intensity": 57, "raman_active": true, "kinetic_energy": "O 77%, Sn 20%"}, {"frequency_cm-1": 222, "symmetry": "E (⊥ c)", "relative_intensity": 23, "raman_active": true, "kinetic_energy": "Sn 34%, Nb 30%, Sc 20%"}, {"frequency_cm-1": 226, "symmetry": "A2", "relative_intensity": null, "raman_active": false, "kinetic_energy": "O 100%"}, {"frequency_cm-1": 252, "symmetry": "B2", "relative_intensity": null, "raman_active": true, "kinetic_energy": "Nb 46%, Sn 33%, O 19%"}, {"frequency_cm-1": 254, "symmetry": "E (⊥ c)", "relative_intensity": 21, "raman_active": true, "kinetic_energy": "O 55%, Nb 25%, Sc 15%"}, {"frequency_cm-1": 276, "symmetry": "E (⊥ c)", "relative_intensity": 2, "raman_active": true, "kinetic_energy": "O 74%"}, {"frequency_cm-1": 291, "symmetry": "E (⊥ c)", "relative_intensity": 3, "raman_active": true, "kinetic_energy": "O 56%, Sc 36%"}, {"frequency_cm-1": 293, "symmetry": "A1 (∥ c)", "relative_intensity": 8, "raman_active": true, "kinetic_energy": "Sn 46%, Nb 37%"}, {"frequency_cm-1": 317, "symmetry": "B1", "relative_intensity": null, "raman_active": true, "kinetic_energy": "O 100%"}, {"frequency_cm-1": 320, "symmetry": "E (⊥ c)", "relative_intensity": 11, "raman_active": true, "kinetic_energy": "Sc 41%, Nb 29%, Sn 16%"}, {"frequency_cm-1": 326, "symmetry": "B2", "relative_intensity": null, "raman_active": true, "kinetic_energy": "Sc 63%, O 21%"}, {"frequency_cm-1": 328, "symmetry": "A1 (∥ c)", "relative_intensity": 100, "raman_active": true, "kinetic_energy": "O 70%, Sn 16%"}, {"frequency_cm-1": 349, "symmetry": "A1 (∥ c)", "relative_intensity": 3, "raman_active": true, "kinetic_energy": "Sc 59%, Nb 35%"}, {"frequency_cm-1": 376, "symmetry": "B1", "relative_intensity": null, "raman_active": true, "kinetic_energy": "O 100%"}, {"frequency_cm-1": 402, "symmetry": "E (⊥ c)", "relative_intensity": 1, "raman_active": true, "kinetic_energy": "O 90%"}, {"frequency_cm-1": 404, "symmetry": "A2", "relative_intensity": null, "raman_active": false, "kinetic_energy": "O 100%"}, {"frequency_cm-1": 427, "symmetry": "E (⊥ c)", "relative_intensity": 3, "raman_active": true, "kinetic_energy": "O 97%"}, {"frequency_cm-1": 453, "symmetry": "B2", "relative_intensity": null, "raman_active": true, "kinetic_energy": "O 92%"}, {"frequency_cm-1": 456, "symmetry": "E (⊥ c)", "relative_intensity": 3, "raman_active": true, "kinetic_energy": "O 97%"}, {"frequency_cm-1": 465, "symmetry": "E (⊥ c)", "relative_intensity": 44, "raman_active": true, "kinetic_energy": "O 93%"}, {"frequency_cm-1": 498, "symmetry": "A1 (∥ c)", "relative_intensity": 0, "raman_active": true, "kinetic_energy": "O 99%"}, {"frequency_cm-1": 511, "symmetry": "E (⊥ c)", "relative_intensity": 20, "raman_active": true, "kinetic_energy": "O 96%", "motion": "stretches Sn–O"}, {"frequency_cm-1": 538, "symmetry": "A1 (∥ c)", "relative_intensity": 3, "raman_active": true, "kinetic_energy": "O 98%", "motion": "stretches Sn–O"}, {"frequency_cm-1": 542, "symmetry": "B2", "relative_intensity": null, "raman_active": true, "kinetic_energy": "O 95%"}, {"frequency_cm-1": 597, "symmetry": "E (⊥ c)", "relative_intensity": 25, "raman_active": true, "kinetic_energy": "O 96%", "motion": "stretches Sn–O and Nb–O"}, {"frequency_cm-1": 598, "symmetry": "B2", "relative_intensity": null, "raman_active": true, "kinetic_energy": "O 99%", "motion": "stretches Nb–O and Sn–O"}, {"frequency_cm-1": 598, "symmetry": "A1 (∥ c)", "relative_intensity": 0, "raman_active": true, "kinetic_energy": "O 100%", "motion": "stretches Nb–O and Sn–O"}, {"frequency_cm-1": 661, "symmetry": "B2", "relative_intensity": null, "raman_active": true, "kinetic_energy": "O 86%", "motion": "stretches Sn–O"}, {"frequency_cm-1": 667, "symmetry": "A1 (∥ c)", "relative_intensity": 1, "raman_active": true, "kinetic_energy": "O 99%", "motion": "stretches Sn–O"}, {"frequency_cm-1": 710, "symmetry": "B2", "relative_intensity": null, "raman_active": true, "kinetic_energy": "O 81%", "motion": "stretches Nb–O"}, {"frequency_cm-1": 779, "symmetry": "A1 (∥ c)", "relative_intensity": 0, "raman_active": true, "kinetic_energy": "O 100%", "motion": "stretches Nb–O and Sn–O"}, {"frequency_cm-1": 806, "symmetry": "B2", "relative_intensity": null, "raman_active": true, "kinetic_energy": "O 98%", "motion": "stretches Nb–O and Sn–O"}]}, "ground_state": {"method": "r²SCAN", "program": "dft", "energy_above_hull_meV_per_atom": 47, "magnetic_order": "none"}, "notes_on_the_results": {"notes": ["The Born charges, as means over directions and each element's atoms, are 4.28 for Sc, 4.71 for Sn, 7.10 for Nb and −2.68 for O. A line's dipole needn't follow from the mean Born charges, since their principal values run from −4.62 to −1.33 for O."]}, "run_times": {"this_property": ["r²SCAN DFPT Γ-point phonons, permittivity and Born charges with their ground state (18 atoms, 64 k-points, further k-points of its own for the field's response): 50 s on 16 vCPUs (AMD EPYC)."]}}